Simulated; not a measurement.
{"title": "The residual resistivity of Mo (bcc) with F on sites of Mo, 6.0 for each 100 of all its sites", "composition, at.%": {"Mo": 94.0, "F": 6.0}, "the perfect crystal": "Mo (bcc), Im-3m (229)", "series": ["The residual resistivity of Mo (bcc) with F on sites of Mo", "The residual resistivity of Mo (bcc) with defects, about 6 for each 100 of all the crystal's sites", "The residual resistivity of metals with F on sites of the host, about 6 for each 100 of all the crystal's sites"], "method": "The Kubo–Greenwood formula, summed by our own script on the levels and velocities of plane-wave PAW DFT in VASP 6.6.1, in r²SCAN, PBEsol and LDA, all on structures that PBEsol relaxed at 520 eV on 2×2×2 k-points. Each method has one self-consistent run on each cell, on 8 other inequivalent k-points, at 400 eV, with a Gaussian smearing of 0.1 eV and the PBE PAW datasets F and Mo. The runs have no spin, and no moments were tried. A periodic cell conducts perfectly by itself, so each one's conductivity, as a mean over directions, was summed with an added scattering rate η of 0.1 to 0.5 eV (a Lorentzian's half width), and fitted to 1/(ρ + aη) + cη. The result is the cells' mean ρ, and the extrapolation is our own. The atoms are at rest, so it leaves out phonons, as well as grain boundaries, surfaces, spin–orbit coupling and localisation beyond the cell.", "structures found by": "Three supercells of different shapes each had 200 Mo sites. In each, 12 random Mo atoms were replaced by F. Each cell was shaken and relaxed on the learned potential PET-MAD, and PBEsol then relaxed its atoms and its cell. The disorder is frozen in, and wasn't annealed. We didn't calculate whether the crystal would hold so much, or would hold it in this form, so a real film may instead have other defects, clusters or a second phase.", "our tests": "We compared about 680 of our results with about 3 defects for each 100 sites, in PBEsol, with the dilute limit by another method and program, which they needn't match exactly. In hosts with ample carriers, about 530 defects with no spin gave a median of 0.99 times that limit, with four fifths between 0.78 and 1.22 times, and all between 0.3 and 2.5. Another 70 weak scatterers, whose limit is under 5 µΩ·cm, gave 0.8 to 2.3 times, and 34 that were run with spin 0.2 to 1.9. In semimetals and other hosts with few carriers, 46 gave 0.1 to 3.3 times. That leaves out the cases that we call unresolved and ten whose guests lay in another place, and no larger amount was compared. The functionals share these errors, so their spread is no bound on them.", "lab check": "This method narrowly passed its lab check on crystals. r²SCAN (or PBEsol, for three with moments) was off by a factor of 1.32 on average, where our limit for passing is 1.35, against the measured residual resistivities of 21 crystals with 2 to 26% of vacancies or solutes. It gave 0.6 to 1.3 times the measured value, but 3.5 times for one nitride whose perfect crystal is unstable. It put in the right order all ten pairs that differ only in amount, and whose measured values differ by over 20%. None had interstitials or exchanged atoms, and none was of NiAl, TiN, Ru, Mo, Rh or Ir.", "doubts": ["Some of these results are doubtful; see the notes after them."], "results": {"r²SCAN": {"the residual resistivity, in µΩ·cm": 51.0, "the same from each cell alone, µΩ·cm": [49.6, 48.5, 55.0], "the same from η of 0.2 to 0.6 eV, µΩ·cm": 51.9, "the same for the perfect crystal, which should give zero, µΩ·cm": 0.1, "states at the Fermi level, per eV and atom": 0.58, "the perfect crystal's states there": 0.52}, "PBEsol": {"the residual resistivity, in µΩ·cm": 49.1, "the same from each cell alone, µΩ·cm": [48.0, 46.9, 52.5], "the same from η of 0.2 to 0.6 eV, µΩ·cm": 50.1, "the same for the perfect crystal, which should give zero, µΩ·cm": 0.1, "states at the Fermi level, per eV and atom": 0.63, "the perfect crystal's states there": 0.57}, "LDA": {"the residual resistivity, in µΩ·cm": 48.3, "the same from each cell alone, µΩ·cm": [47.3, 46.0, 51.4], "the same from η of 0.2 to 0.6 eV, µΩ·cm": 49.2, "the same for the perfect crystal, which should give zero, µΩ·cm": 0.1, "states at the Fermi level, per eV and atom": 0.63, "the perfect crystal's states there": 0.57}}, "the methods' range, as % of their mean": 5, "the resistivity over the number of defects for each 100 of all the sites, µΩ·cm": {"r²SCAN": 8.5, "PBEsol": 8.2, "LDA": 8.0}, "each element's rough share of the states at the Fermi level within the atoms' spheres, in r²SCAN, %": {"Mo": 99, "F": 1}, "the relaxed cells, in PBEsol": {"density, g/cm³": 10.0, "the perfect crystal's density, g/cm³": 10.5, "swelling over the perfect crystal with as many sites, % by volume (unsure by 0.5 points or more)": -0.7, "the largest principal strain of any cell against the perfect crystal, at equal volumes, % (unsure by up to 2 points)": 0.2, "rms move of the atoms from their sites, Å": 0.28, "shortest and typical distance from an atom of the first element to the nearest of the second, Å": {"F–F": [2.18, 2.58], "F–Mo": [2.04, 2.16], "Mo–Mo": [2.46, 2.65]}}, "the first cell": {"vectors, Å": [[-3.112, -6.228, -12.454], [3.12, -12.451, 6.223], [-14.017, -1.549, 4.669]], "atoms, Å": [["F", -4.58, -17.05, -3.7], ["F", -9.89, -4.64, -4.68], ["F", -0.42, -14.02, -1.59], ["F", -1.1, -12.54, -0.06], ["F", -10.45, -9.45, -0.05], ["F", -9.31, -7.46, 0.02], ["F", -9.4, -11.46, 6.18], ["F", -0.44, -4.56, -1.64], ["F", 0.03, -9.39, 2.11], ["F", -4.63, -8.75, 4.78], ["F", -1.62, -4.68, 0.31], ["F", -14.01, -10.9, -6.81], ["Mo", -9.36, -18.66, -3.13], ["Mo", -7.76, -17.13, -4.69], ["Mo", -6.21, -15.54, -6.22], ["Mo", -6.26, -18.72, -3.15], ["Mo", -3.13, -15.56, -6.24], ["Mo", -1.57, -14.01, -7.8], ["Mo", -1.54, -17.11, -4.7], ["Mo", -14.03, -14.01, -4.68], ["Mo", -12.44, -12.46, -6.26], ["Mo", -14.02, -17.09, -1.56], ["Mo", -12.46, -15.55, -3.11], ["Mo", -10.91, -14.0, -4.68], ["Mo", -9.33, -12.45, -6.23], ["Mo", -7.77, -10.93, -7.79], ["Mo", -6.22, -9.36, -9.36], ["Mo", -4.69, -7.76, -10.89], ["Mo", -12.46, -18.65, 0.0], ["Mo", -10.9, -17.12, -1.54], ["Mo", -9.36, -15.57, -3.12], ["Mo", -7.8, -13.97, -4.66], ["Mo", -6.22, -12.47, -6.25], ["Mo", -4.67, -10.87, -7.82], ["Mo", -3.12, -9.34, -9.35], ["Mo", -7.8, -17.12, -1.59], ["Mo", -6.25, -15.51, -3.17], ["Mo", -4.69, -13.99, -4.7], ["Mo", -3.11, -12.43, -6.25], ["Mo", -1.57, -10.88, -7.79], ["Mo", -4.68, -17.11, -1.5], ["Mo", -3.1, -15.53, -3.14], ["Mo", -1.6, -14.01, -4.68], ["Mo", -0.05, -15.59, -3.13], ["Mo", -15.63, -9.3, -6.27], ["Mo", -14.01, -7.76, -7.79], ["Mo", -14.01, -10.88, -4.6], ["Mo", -12.43, -9.31, -6.25], ["Mo", -10.9, -7.77, -7.8], ["Mo", -14.03, -14.0, -1.57], ["Mo", -12.46, -12.43, -3.11], ["Mo", -10.89, -10.89, -4.7], ["Mo", -9.33, -9.33, -6.25], ["Mo", -7.79, -7.79, -7.81], ["Mo", -6.21, -6.25, -9.36], ["Mo", -12.47, -15.56, 0.0], ["Mo", -10.89, -14.02, -1.55], ["Mo", -9.36, -12.44, -3.11], ["Mo", -7.78, -10.89, -4.68], ["Mo", -6.23, -9.33, -6.24], ["Mo", -4.67, -7.77, -7.8], ["Mo", -3.11, -6.23, -9.36], ["Mo", -10.88, -17.09, 1.57], ["Mo", -9.33, -15.56, 0.0], ["Mo", -7.77, -14.01, -1.57], ["Mo", -6.24, -12.42, -3.11], ["Mo", -4.67, -10.9, -4.69], ["Mo", -3.12, -9.33, -6.22], ["Mo", -1.56, -7.78, -7.8], ["Mo", -6.26, -15.52, -0.04], ["Mo", -4.64, -14.0, -1.56], ["Mo", -3.11, -12.46, -3.12], ["Mo", -1.57, -10.9, -4.66], ["Mo", -3.1, -15.55, 0.0], ["Mo", -0.02, -12.43, -3.14], ["Mo", -0.01, -15.56, 0.01], ["Mo", -14.02, -7.76, -4.67], ["Mo", -12.44, -6.21, -6.22], ["Mo", -14.01, -10.87, -1.54], ["Mo", -12.44, -9.31, -3.09], ["Mo", -10.94, -7.8, -4.71], ["Mo", -9.38, -6.24, -6.26], ["Mo", -12.47, -12.44, 0.01], ["Mo", -10.86, -10.93, -1.6], ["Mo", -9.32, -9.35, -3.15], ["Mo", -7.8, -7.77, -4.69], ["Mo", -6.23, -6.22, -6.23], ["Mo", -4.71, -4.67, -7.79], ["Mo", -12.32, -15.52, 3.13], ["Mo", -10.9, -14.01, 1.56], ["Mo", -9.32, -12.45, 0.0], ["Mo", -7.8, -10.88, -1.55], ["Mo", -6.24, -9.32, -3.12], ["Mo", -4.68, -7.77, -4.66], ["Mo", -3.12, -6.21, -6.24], ["Mo", -9.27, -15.57, 3.13], ["Mo", -7.8, -14.0, 1.55], ["Mo", -6.25, -12.44, -0.01], ["Mo", -4.68, -10.89, -1.56], ["Mo", -3.11, -9.33, -3.1], ["Mo", -1.59, -7.77, -4.67], ["Mo", -6.26, -15.53, 3.15], ["Mo", -4.67, -13.99, 1.56], ["Mo", -3.21, -12.44, 0.01], ["Mo", -1.55, -10.89, -1.54], ["Mo", 0.0, -9.34, -3.11], ["Mo", -1.5, -14.0, 1.57], ["Mo", 1.57, -14.0, 1.56], ["Mo", -15.57, -6.21, -3.12], ["Mo", -13.99, -7.75, -1.57], ["Mo", -12.44, -6.22, -3.1], ["Mo", -12.57, -9.29, 0.04], ["Mo", -10.81, -7.68, -1.63], ["Mo", -9.41, -6.23, -3.08], ["Mo", -7.69, -4.64, -4.69], ["Mo", -12.46, -12.42, 3.12], ["Mo", -10.87, -10.92, 1.59], ["Mo", -7.8, -7.75, -1.58], ["Mo", -6.26, -6.23, -3.1], ["Mo", -4.65, -4.65, -4.67], ["Mo", -10.91, -13.99, 4.67], ["Mo", -9.35, -12.47, 3.1], ["Mo", -7.8, -10.87, 1.55], ["Mo", -6.26, -9.34, -0.01], ["Mo", -4.67, -7.77, -1.54], ["Mo", -3.12, -6.2, -3.1], ["Mo", -1.58, -4.66, -4.69], ["Mo", -9.34, -15.51, 6.23], ["Mo", -7.78, -13.99, 4.67], ["Mo", -6.24, -12.43, 3.11], ["Mo", -4.68, -10.88, 1.55], ["Mo", -3.13, -9.34, 0.01], ["Mo", -1.57, -7.8, -1.55], ["Mo", -4.66, -14.02, 4.68], ["Mo", -3.12, -12.45, 3.12], ["Mo", -1.63, -10.85, 1.67], ["Mo", -0.01, -9.34, -0.08], ["Mo", -1.55, -14.02, 4.68], ["Mo", 0.0, -12.44, 3.15], ["Mo", 1.53, -10.98, 1.6], ["Mo", -14.01, -4.64, -1.57], ["Mo", -14.06, -7.78, 1.53], ["Mo", -12.47, -6.16, 0.01], ["Mo", -10.92, -4.67, -1.51], ["Mo", -12.47, -9.32, 3.13], ["Mo", -10.89, -7.69, 1.66], ["Mo", -7.81, -4.68, -1.55], ["Mo", -6.23, -3.12, -3.1], ["Mo", -10.97, -10.94, 4.67], ["Mo", -9.35, -9.37, 3.15], ["Mo", -7.78, -7.76, 1.6], ["Mo", -6.24, -6.2, -0.01], ["Mo", -4.65, -4.67, -1.57], ["Mo", -3.11, -3.09, -3.11], ["Mo", -10.91, -13.97, 7.75], ["Mo", -7.76, -10.91, 4.65], ["Mo", -6.29, -9.31, 3.08], ["Mo", -4.67, -7.76, 1.54], ["Mo", -3.11, -6.24, 0.03], ["Mo", -7.8, -13.99, 7.78], ["Mo", -6.22, -12.48, 6.22], ["Mo", -4.67, -10.96, 4.66], ["Mo", -3.08, -9.31, 3.12], ["Mo", -1.61, -7.74, 1.62], ["Mo", -0.01, -6.3, 0.09], ["Mo", -3.09, -12.43, 6.24], ["Mo", -1.56, -10.89, 4.73], ["Mo", -0.02, -12.43, 6.24], ["Mo", 1.55, -10.85, 4.67], ["Mo", -14.07, -4.6, 1.51], ["Mo", -12.31, -6.26, 3.08], ["Mo", -10.9, -4.65, 1.6], ["Mo", -9.35, -3.14, 0.01], ["Mo", -12.46, -9.27, 6.26], ["Mo", -10.9, -7.8, 4.68], ["Mo", -9.32, -6.18, 3.14], ["Mo", -7.79, -4.69, 1.55], ["Mo", -6.24, -3.12, -0.01], ["Mo", -10.94, -10.93, 7.84], ["Mo", -9.35, -9.27, 6.24], ["Mo", -7.8, -7.76, 4.68], ["Mo", -6.21, -6.27, 3.11], ["Mo", -4.67, -4.67, 1.58], ["Mo", -3.11, -3.12, 0.01], ["Mo", -1.59, -1.49, -1.55], ["Mo", -9.34, -12.46, 9.34], ["Mo", -7.75, -10.88, 7.81], ["Mo", -6.27, -9.3, 6.27], ["Mo", -3.11, -6.22, 3.11], ["Mo", -0.05, -2.99, 0.03], ["Mo", -1.53, -7.73, 4.65], ["Mo", -0.02, -6.18, 3.1], ["Mo", -12.47, -3.11, 3.12], ["Mo", -12.51, -6.22, 6.2], ["Mo", -9.36, -3.1, 3.12], ["Mo", -7.79, -1.57, 1.56], ["Mo", -7.76, -4.66, 4.65], ["Mo", -6.23, -3.14, 3.09], ["Mo", -4.67, -1.58, 1.52], ["Mo", -14.01, -20.19, -1.57]]}, "notes_on_the_results": {"doubts": ["In the relaxation up to 12 of a cell's atoms on sites moved by over 0.6 Å, so many of its defects may have changed their form, and the name says only how they began."]}, "run_times": ["relaxations with the learned potential PET-MAD, and not DFT, 4 runs (200 atoms): 41 to 1,029 s each on 4 vCPUs (AMD EPYC).", "PBEsol relaxation, in VASP, 8 runs (200 atoms): 612 to 8,004 s each on 32 vCPUs (AMD EPYC, Intel Xeon).", "r²SCAN single point with optical matrix elements, in VASP, 6 runs (200 atoms): 2,000 to 4,848 s each on 32 vCPUs (AMD EPYC, Intel Xeon).", "PBEsol single point with optical matrix elements, in VASP, 6 runs (200 atoms): 1,331 to 5,022 s each on 32 vCPUs (AMD EPYC, Intel Xeon).", "LDA single point with optical matrix elements, in VASP, 6 runs (200 atoms): 1,107 to 2,566 s each on 32 vCPUs (AMD EPYC, Intel Xeon)."]}